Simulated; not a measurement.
{"formula": "Sr2(SO3)(SO4)", "space_group": "Cm", "property": "effective masses", "method": {"name": "r²SCAN without spin–orbit coupling or phonons, as the bare bands' conductivity masses, averaged over each edge's carriers at 300 K", "program": "The DFT code and BoltzTraP2 26.3.1", "known_error": "We have no test on bands as narrow as its holes', whose masses depend strongly on the functional, and whose real carriers often hop as small polarons, while in our tests the electrons' masses of 12 semiconductors were 8% off HSE06's."}, "notes": ["A carrier's mass is the harmonic mean over directions.", "The distance to the next band is the least at one k-point, among the states within 0.1 eV of the edge.", "Coordinates of k are in the reciprocal axes of the conventional cell.", "The remaining notes are on the crystal's structure and ground state.", "The gap in r²SCAN is typically 20 to 30% too narrow, by our tests."], "structure": {"cell": {"a": 8.354, "b": 8.654, "c": 4.893, "beta": 111.24}, "sites": [["Sr", "4b", 0, 0.2286, 0], ["S", "2a", 0.2499, 0, 0.6167], ["S", "2a", 0.7433, 0, 0.3843], ["O", "2a", 0.1758, 0, 0.2929], ["O", "2a", 0.4406, 0, 0.7246], ["O", "2a", 0.8534, 0, 0.7093], ["O", "4b", 0.1959, 0.1425, 0.728], ["O", "4b", 0.3, 0.3567, 0.2588]], "relaxed_in": "r²SCAN", "starting_structure": "a calculated one from the Alexandria database"}, "values": {"electron_mass_mₑ": 1.7, "electron_masses_by_direction_mₑ": {"at 20° from [10−1]": 1.3, "along b": 1.4, "at 11° from [101]": 3.9}, "electron_density_of_states_mass_mₑ": 3.9, "effective_density_of_conduction_states_at_300_K_per_cm3": 2e+20, "conduction_bottom_at": "zone-boundary point k = (0.5, 0.5, 0)", "distance_to_the_next_conduction_band_eV": 0.38, "hole_mass_mₑ": 15, "hole_masses_by_direction_mₑ": {"at 14° from the normal to the bc plane": 9.7, "along b": 16, "at 14° from c": 26}, "hole_density_of_states_mass_mₑ": 16, "effective_density_of_valence_states_at_300_K_per_cm3": 1.6e+21, "valence_top_at": "near k = (0.62, 0.01, 0.2)", "distance_to_the_next_valence_band_eV": 0.88}, "ground_state": {"method": "r²SCAN", "program": "dft", "energy_above_hull_meV_per_atom": 89, "magnetic_order": "none"}, "run_times": {"this_property": ["r²SCAN single point with band energies, 2 runs (11 atoms, 60 k-points): 8 s (bands at 1 k-point) and 22 s (bands at 93 k-points) on 4 vCPUs (AMD EPYC).", "r²SCAN single point with band energies, 4 runs (11 atoms, 60 k-points): from 14 s (bands at 293 k-points) to 21 s (bands at 320 k-points) on 16 vCPUs (AMD EPYC), summing to 69 s.", "BoltzTraP2, band interpolation and Boltzmann transport (11 atoms, 3 bands, 606 irreducible k-points): 9 s on 4 vCPUs (Intel Xeon).", "Together these used 21 vCPU-minutes."]}}